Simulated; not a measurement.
{"series": "A molecule parts over two of the surface's atoms (the proton's relay: none; the surface: bare β-Ga₂O₃(010); the atoms to which its halves are drawn: Ga and O)", "what_changes": "the etchant", "about": "These values are gathered from the members' own records, and the series may have further members that aren't given here. A pair of members is compared in the methods that have both. The methods disagree on it if two put it in opposite orders, each by more than any stated margin, and it's otherwise too close to tell if one is within that margin. Signs are counted likewise. A percentage is null where the mean size is within the margin. Agreement between methods doesn't show that they're right.", "quantities": [{"quantity": "the largest rise on the whole way from the reactants to the products, any desorption included, in eV", "methods_and_checks": ["Plane-wave PAW DFT on slabs in VASP 6.6.1, with no zero-point terms. A learned potential proposed the structures, r²SCAN+rVV10 converged them, and any other method is a single point on those. This sort of step hasn't been checked against measurements. Where 17 saddles from the same search were set against experiments, mostly for small molecules on silicon and metals, r²SCAN+rVV10's energy from the gas was off by 0.38 eV on average (70% of their mean size), and too low in 16. These checks, and any counts of repeated searches, are from calculations in our DFT code, another code. The quickest 26 of 28 steps that were searched afresh in both codes had the same sort of outcome, though in one a search found only a part of the path. Their r²SCAN+rVV10 barriers and other energies differed by a mean 0.018 eV (under 2%), and by at most 0.05 eV but for two reaction energies (0.13 and 0.28 eV), whose searches probably found different products. The other 2 weren't compared. RPBE has no dispersion term, so can put a state that dispersion binds, as it does a large adsorbed molecule, far too high. The methods' agreement is therefore also counted without it."], "members": [{"member": "HBr", "note": "No saddle was found.", "r²SCAN+rVV10": 0.0}, {"member": "HCl", "note": "No saddle was found.", "r²SCAN+rVV10": 0.0}, {"member": "HF", "note": "No saddle was found.", "r²SCAN+rVV10": 0.0}]}, {"quantity": "the reaction energy, in eV", "methods_and_checks": ["Plane-wave PAW DFT on slabs in VASP 6.6.1, with no zero-point terms. A learned potential proposed the structures, r²SCAN+rVV10 converged them, and any other method is a single point on those. This sort of step hasn't been checked against measurements. Where 17 saddles from the same search were set against experiments, mostly for small molecules on silicon and metals, r²SCAN+rVV10's energy from the gas was off by 0.38 eV on average (70% of their mean size), and too low in 16. These checks, and any counts of repeated searches, are from calculations in our DFT code, another code. The quickest 26 of 28 steps that were searched afresh in both codes had the same sort of outcome, though in one a search found only a part of the path. Their r²SCAN+rVV10 barriers and other energies differed by a mean 0.018 eV (under 2%), and by at most 0.05 eV but for two reaction energies (0.13 and 0.28 eV), whose searches probably found different products. The other 2 weren't compared. RPBE has no dispersion term, so can put a state that dispersion binds, as it does a large adsorbed molecule, far too high. The methods' agreement is therefore also counted without it."], "members": [{"member": "HBr", "note": "Its path ends as Br (on 2 Ga) + H (on 1 O). It's to the lowest product found, which is at another bond or site than the path. The path's own is -2.85 eV in r²SCAN+rVV10.", "r²SCAN+rVV10": -2.95, "HSE06-D3(BJ)": -2.97, "rev-vdW-DF2": -2.63, "RPBE": -2.05}, {"member": "HCl", "note": "Its path ends as Cl (on 2 Ga) + H (on 1 O). It's to the lowest product found, which is at another bond or site than the path. The path's own is -2.46 eV in r²SCAN+rVV10.", "r²SCAN+rVV10": -2.79, "HSE06-D3(BJ)": -2.76, "rev-vdW-DF2": -2.46, "RPBE": -1.91}, {"member": "HF", "note": "Its path ends as F (on 1 Ga) + H (on 1 O). It's to the lowest product found, which is at another bond or site than the path. The path's own is -2.20 eV in r²SCAN+rVV10.", "r²SCAN+rVV10": -2.51, "HSE06-D3(BJ)": -2.33, "rev-vdW-DF2": -2.17, "RPBE": -1.79}], "agreement": {"margin": 0.03, "all methods but RPBE": {"on_each_member's_sign": {"agree": 3, "disagree": 0}, "on_each_pair's_order": {"agree": 3, "disagree": 0}}, "all methods": {"on_each_member's_sign": {"agree": 3, "disagree": 0}, "on_each_pair's_order": {"agree": 3, "disagree": 0}}, "HSE06-D3(BJ) against r²SCAN+rVV10": {"on_each_member's_sign": {"agree": 3, "disagree": 0}, "on_each_pair's_order": {"agree": 3, "disagree": 0}, "mean_difference": 0.0633, "mean_absolute_difference_as_percent_of_the_mean_size": 2.8, "mean_absolute_difference_in_changes_between_members_as_percent_of_their_mean_size": 45.5}, "rev-vdW-DF2 against r²SCAN+rVV10": {"on_each_member's_sign": {"agree": 3, "disagree": 0}, "on_each_pair's_order": {"agree": 3, "disagree": 0}, "mean_difference": 0.33, "mean_absolute_difference_as_percent_of_the_mean_size": 12.0, "mean_absolute_difference_in_changes_between_members_as_percent_of_their_mean_size": 4.5}, "RPBE against r²SCAN+rVV10": {"on_each_member's_sign": {"agree": 3, "disagree": 0}, "on_each_pair's_order": {"agree": 3, "disagree": 0}, "mean_difference": 0.833, "mean_absolute_difference_as_percent_of_the_mean_size": 30.3, "mean_absolute_difference_in_changes_between_members_as_percent_of_their_mean_size": 40.9}}}]}